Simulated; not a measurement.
{"formula": "HgCdS2", "space_group": "Pmn2_1", "property": "surface energy and band edges", "of": {"face": "(1 0 0)", "termination": "HgCdS2, with HgCdS2 at 2.08 Å beneath it as cut"}, "method": {"name": "r²SCAN+rVV10 on a slab, with HSE06 for the band edges that are marked so", "program": "dft", "known_error": "In our tests on ten faces, ionisation energies were on average 0.4 eV off in HSE06 and 0.8 in r²SCAN, and up to 1.1 and 1.7 too low (MgO), and seven faces' affinities 0.3 and 0.4 eV off on average, and up to 0.9 and 1.2; the surface energy is untested."}, "notes": ["The cut breaks 4.1 Cd–S (2.53 Å) and 4.1 Hg–S (2.55 Å) bonds per nm², for the two new faces together.", "The slab is bare and stoichiometric. A learned potential (PET-OMat) chose its cut and starting positions, from which r²SCAN+rVV10 relaxed it, with its middle held. A reconstruction may have been missed.", "The values leave out spin–orbit coupling.", "The remaining notes are on the crystal's structure and ground state.", "Without spin–orbit coupling, a narrow gap in r²SCAN+rVV10 of a compound of Sb, Te, Hg or Tl can be too wide as well as too narrow."], "values": {"surface_energy_J_per_m2": 0.43, "ionisation_energy_eV": 5.78, "electron_affinity_eV": 5.16, "ionisation_energy_hse06_eV": 6.12, "electron_affinity_hse06_eV": 4.89, "gap_at_face_eV": 0.62, "tensile_surface_stress_averaged_over_directions_N_per_m": 0.2, "outer_atoms_move_out_from_slab_middle_A": {"Hg": -0.2, "Cd": -0.59, "S": 0.1}}, "structure": {"cell": {"a": 4.162, "b": 7.18, "c": 6.78}, "sites": [["Hg", "2a", 0, 0.0849, 0], ["Cd", "2a", 0, 0.4174, 0.4981], ["S", "2a", 0, 0.0846, 0.6222], ["S", "2a", 0, 0.4207, 0.1242]], "relaxed_in": "r²SCAN+rVV10", "starting_structure": "a calculated one from the Alexandria database", "slab": {"atoms": 40, "thickness_A": 20.8, "surface_cell": {"a": 6.78, "b": 7.18, "gamma": 90.0}}}, "ground_state": {"method": "r²SCAN+rVV10", "program": "dft", "energy_above_hull_meV_per_atom": 25, "magnetic_order": "none"}, "run_times": {"this_property": ["The learned potential PET-OMat, first guess at the structure, which DFT may not use (8 atoms): 15 s on 4 vCPUs (AMD EPYC).", "The learned potential PET-OMat, screening and relaxations of candidate slabs, 4 runs (at most 128 atoms): from 23 s (1 face) to 2.9 min (13 faces) on 16 vCPUs (Intel Xeon), summing to 4.4 min.", "r²SCAN+rVV10 relaxation in a fixed cell, 7 runs (cell with vacuum): from 19 s (16 atoms, 24 k-points, 4 steps) to 68 s (48 atoms, 12 k-points, 5 steps) on 16 vCPUs (AMD EPYC), summing to 5.4 min.", "r²SCAN+rVV10 single point, 11 runs: from 12 s (16 atoms, 100 k-points) to 68 s (48 atoms, 20 k-points, cell with vacuum) on 16 vCPUs (AMD EPYC), summing to 6.1 min.", "r²SCAN+rVV10 single point, 5 runs: from 19 s (8 atoms, 175 k-points) to 41 s (24 atoms, 9 k-points, cell with vacuum) on 4 vCPUs (AMD EPYC), summing to 2.3 min.", "r²SCAN+rVV10 single point with band energies, 3 runs (cell with vacuum): from 38 s (24 atoms, 35 k-points, bands at 26 k-points) to 1.8 min (48 atoms, 20 k-points, bands at 16 k-points) on 16 vCPUs (AMD EPYC), summing to 3.5 min.", "r²SCAN+rVV10 single point with band energies (8 atoms, 108 k-points, bands at 1 k-point): 17 s on 4 vCPUs (AMD EPYC).", "HSE06 single point (8 atoms, 108 k-points): 31 s on 16 vCPUs (AMD EPYC).", "HSE06 single point, 3 runs (cell with vacuum): from 4.8 min (16 atoms, 12 k-points) to 11 min (32 atoms, 6 k-points) on 16 vCPUs (AMD EPYC), summing to 23 min.", "Together these used 12 vCPU-hours.", "These runs were for 4 cuts of its faces together."]}}